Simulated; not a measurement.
{"material": "TiN(001) on YAlO₃(001) (orthorhombic perovskite structure)", "family": "metal films on oxides and halides", "design": {"metal": "TiN(001)", "substrate": "YAlO3(001)"}, "interface": "TiN(001) on YAlO₃(001) (orthorhombic perovskite structure)", "metal_structure": "rock salt", "model": "A clean film on a clean face, at 0 K. It is strained to a common cell with at least six of its atoms to a layer, and never to a smaller one or a multiple of that, even where the two lattices match, so it usually meets the face at many different sites. The work of adhesion is the work to part them, or twice the metal's surface energy if that is less. The contact angle follows from it by the Young–Dupré equation.", "method": "r²SCAN+rVV10 with PAW at 450 eV, in the DFT code. The learned potential PET-MAD searched for the face's reconstruction and the film's placing, and DFT relaxed the lowest that it found, with the ceramic's lower half held and the film's outer layers rigid. There is no dipole correction. Each material's crystal and surface energy, and an insulator's band edges, were calculated once beforehand, and aren't among this design's timed runs.", "check_against_measurements": {"summary": "The work of adhesion was compared with published wetting, mostly read at second hand (Harding 1970, Ogino 1973, Li 1992, Gladkikh 2015, and others). Nearly all is of liquid drops, whose works were divided by 0.78, the median ratio of the liquids' measured tensions to the calculated surface energies. On 46 pairs, changes were 0.73 J/m² off, against 0.84 for predicting none, but changes of substrate alone were no better than predicting none, and Fe, Co and Ni on silica came out about 1 J/m² too low. So the least change is supported only for a change of metal. A single contact angle, fitted to all pairs, does better, at 0.60. Pairs that reacted in the laboratory were left out, though some are allowed here, such as Ti on MgO. The angle was not scored, and the height and the barrier are unchecked. Three pairs that were found later, on Y₂O₃ and BaTiO₃, were missed by 0.4 to 0.6 J/m², and leave those figures nearly as they are. Only 16 of the listed crystals were compared, so the rest are unchecked, as are films of Sb, Bi and compounds.", "properties": {"work of adhesion": {"bar": "missed, with an error in a change of 0.73 J/m² where at most 0.45 was allowed, and 73% of signs right where 80% were needed", "least_change_taken_as_resolved": "0.8 J/m²"}}, "failed": {"a work of adhesion's change between two substrates": "an error in a change of 0.68 J/m², against a bar of 0.45 and 0.60 for predicting no change"}}, "warnings": ["The film is perfectly ordered, and none of its elements is let gather at a face. Its contact angle is only formal."], "work_of_adhesion_J_per_m2": 1.5, "work_to_part_J_per_m2": 1.5, "work_to_part_before_sides_relax_J_per_m2": 2.1, "work_to_part_by_PET_MAD_J_per_m2": 1.1, "given_back_as_sides_relax_J_per_m2": {"film": 0.25, "ceramic": 0.36}, "contact_angle_degrees": 99, "metal_surface_energy_J_per_m2": 1.78, "ceramic_surface_energy_mean_of_both_faces_J_per_m2": 2.05, "first_layer_above_highest_ceramic_atom_angstrom": 1.98, "first_layer_to_nearest_ceramic_atom": {"N–O": {"least_angstrom": 2.54, "mean_angstrom": 2.77, "film_atoms": 9, "film_atoms_near_the_least": 7, "near_means_within_angstrom": 0.35}, "N–Y": {"least_angstrom": 2.5, "mean_angstrom": 3.26, "film_atoms": 9, "film_atoms_near_the_least": 2, "near_means_within_angstrom": 0.35}, "N–Al": {"least_angstrom": 2.89, "mean_angstrom": 3.44, "film_atoms": 9, "film_atoms_near_the_least": 4, "near_means_within_angstrom": 0.35}, "Ti–O": {"least_angstrom": 2.02, "mean_angstrom": 2.52, "film_atoms": 9, "film_atoms_near_the_least": 6, "near_means_within_angstrom": 0.35}, "Ti–Y": {"least_angstrom": 3.16, "mean_angstrom": 3.33, "film_atoms": 9, "film_atoms_near_the_least": 8, "near_means_within_angstrom": 0.35}, "Ti–Al": {"least_angstrom": 3.22, "mean_angstrom": 3.48, "film_atoms": 9, "film_atoms_near_the_least": 6, "near_means_within_angstrom": 0.35}}, "in_the_top_angstrom_of_a_cell_of_the_bare_face": "3 O, 2 Y and 2 Al", "area_angstrom2": 78.2, "film_principal_strains": [0.0144, -0.0404], "angle_as_laid_between_film_shortest_in_plane_bond_and_face_shortest_repeat_degrees": 11.2, "k_mesh": [3, 3, 1], "electron_barrier_with_HSE06_edges_eV": 2.77, "ceramic_HSE06_gap_on_its_mesh_eV": 7.38, "barrier_range_over_the_middle_atoms_eV": 0.56, "barrier_definition": "The bulk's HSE06 conduction edge, lined up on the electrostatic potential at the slab's middle atoms, less the slab's r²SCAN+rVV10 Fermi level. The range is the span of those atoms' line-ups. That span is between single sites of a thin, relaxed slab, and isn't the mean's error. In 173 test designs the innermost atoms alone moved the mean by at most about 0.25 eV.", "bulk_HSE06_and_r2SCAN_edges_seconds_on_16_CPUs": 37, "crystals": ["YAlO₃ is indexed in Pnma, with a = 5.310 Å, b = 7.362 Å, c = 5.168 Å, as DFT relaxed it. It started from the Materials Project's entry mp-3792, which PET-MAD relaxed first."], "structure_relaxed_by_PET_MAD": {"cell_angstrom": [[5.31, 7.362, 0.0], [-5.31, 7.362, 0.0], [0.0, 0.0, 28.945]], "elements": ["O", "O", "O", "O", "O", "O", "Y", "Y", "Al", "Al", "Al", "Al", "Y", "Y", "O", "O", "O", "O", "O", "O", "O", "O", "O", "O", "O", "O", "Y", "Y", "Al", "Al", "Al", "Al", "Y", "Y", "O", "O", "O", "O", "O", "O", "O", "O", "O", "O", "O", "O", "Y", "Y", "Al", "Al", "Al", "Al", "Y", "Y", "O", "O", "O", "O", "O", "O", "O", "O", "O", "O", "O", "O", "Y", "Y", "Al", "Al", "Al", "Al", "Y", "Y", "O", "O", "O", "O", "O", "O", "Ti", "Ti", "Ti", "Ti", "Ti", "Ti", "Ti", "Ti", "Ti", "N", "N", "N", "N", "N", "N", "N", "N", "N", "Ti", "Ti", "Ti", "Ti", "Ti", "Ti", "Ti", "Ti", "Ti", "N", "N", "N", "N", "N", "N", "N", "N", "N", "Ti", "Ti", "Ti", "Ti", "Ti", "Ti", "Ti", "Ti", "Ti", "N", "N", "N", "N", "N", "N", "N", "N", "N", "Ti", "Ti", "Ti", "Ti", "Ti", "Ti", "Ti", "Ti", "Ti", "N", "N", "N", "N", "N", "N", "N", "N", "N"], "positions_angstrom": [[-0.938, 7.49, 5.5], [4.372, 7.49, 5.5], [-0.938, 10.914, 5.5], [-0.938, 3.552, 5.5], [2.663, 5.521, 6.019], [-2.647, 5.521, 6.019], [0.112, 1.84, 6.329], [0.112, 9.202, 6.329], [-2.489, 7.311, 6.464], [2.821, 7.311, 6.464], [-2.49, 11.093, 6.464], [-2.49, 3.731, 6.464], [-0.207, 12.883, 6.278], [-0.207, 5.521, 6.278], [-2.853, 9.202, 6.543], [2.458, 9.202, 6.543], [1.14, 3.955, 7.418], [1.14, 11.317, 7.418], [1.14, 7.088, 7.418], [-4.17, 7.088, 7.418], [3.743, 7.078, 8.01], [-1.567, 7.078, 8.01], [-1.567, 11.327, 8.01], [-1.567, 3.965, 8.01], [-0.134, 9.202, 8.546], [-0.134, 1.84, 8.546], [2.369, 5.521, 8.914], [-2.941, 5.521, 8.914], [-5.296, 7.361, 8.976], [0.015, 7.361, 8.976], [0.015, 3.682, 8.976], [0.015, 11.044, 8.976], [-2.412, 9.202, 9.026], [2.898, 9.202, 9.026], [0.138, 5.521, 9.398], [0.138, 12.884, 9.398], [1.557, 3.358, 10.051], [1.557, 10.72, 10.051], [-3.753, 7.685, 10.051], [1.557, 7.685, 10.051], [-1.092, 7.701, 10.541], [4.226, 7.681, 10.585], [-1.095, 10.729, 10.563], [-1.086, 3.336, 10.547], [2.818, 5.549, 11.208], [-2.527, 5.502, 11.155], [0.264, 1.834, 11.55], [0.251, 9.224, 11.519], [-2.652, 7.349, 11.606], [2.634, 7.371, 11.534], [-2.639, 11.071, 11.597], [-2.642, 3.66, 11.595], [-0.233, 12.884, 11.602], [-0.304, 5.514, 11.575], [-2.812, 9.239, 12.06], [2.54, 9.154, 12.063], [1.104, 4.067, 12.652], [1.082, 11.306, 12.541], [1.101, 6.995, 12.627], [-4.235, 7.065, 12.59], [3.89, 7.058, 13.392], [-1.525, 7.04, 13.078], [-1.514, 11.433, 13.228], [-1.46, 3.912, 13.137], [-0.321, 9.248, 13.884], [0.008, 1.854, 14.109], [2.362, 5.615, 14.148], [-2.646, 5.439, 14.434], [-5.044, 7.205, 14.214], [-0.021, 7.393, 14.065], [0.072, 3.784, 14.174], [0.217, 11.035, 14.094], [-2.617, 9.36, 14.269], [2.996, 9.063, 14.287], [-0.27, 5.6, 14.781], [0.284, 12.748, 14.778], [1.635, 3.784, 15.093], [1.907, 10.751, 14.972], [-3.428, 7.482, 15.037], [1.45, 7.687, 15.04], [-1.9, 13.931, 17.284], [-0.141, 16.399, 17.222], [-2.601, 18.028, 17.08], [-4.907, 19.708, 17.07], [1.659, 18.783, 17.115], [-0.642, 20.46, 17.058], [-3.096, 22.125, 17.077], [-4.235, 15.516, 17.049], [-1.268, 24.56, 17.281], [1.387, 20.831, 17.114], [-2.176, 15.987, 16.95], [-4.619, 17.591, 17.129], [-1.608, 11.884, 17.009], [-0.449, 18.406, 16.976], [-2.779, 20.083, 16.923], [0.126, 14.373, 17.062], [-0.995, 22.533, 16.922], [1.95, 16.77, 17.088], [-1.606, 11.881, 19.214], [0.181, 14.333, 19.215], [-2.218, 15.999, 19.182], [-4.548, 17.611, 19.222], [1.927, 16.771, 19.222], [-0.45, 18.44, 19.172], [-2.786, 20.062, 19.131], [1.322, 20.856, 19.22], [-1.013, 22.483, 19.171], [-1.904, 13.933, 19.235], [-0.142, 16.384, 19.209], [-2.501, 18.025, 19.173], [-4.854, 19.656, 19.175], [1.636, 18.816, 19.209], [-0.727, 20.462, 19.166], [-3.077, 22.098, 19.186], [-4.264, 15.55, 19.179], [-1.311, 24.548, 19.233], [-1.904, 13.924, 21.332], [-0.134, 16.378, 21.332], [-2.494, 18.014, 21.332], [-4.854, 19.65, 21.332], [1.637, 18.832, 21.332], [-0.724, 20.468, 21.332], [-3.084, 22.104, 21.332], [-4.264, 15.56, 21.332], [-1.314, 24.558, 21.332], [1.342, 20.877, 21.332], [-2.199, 15.969, 21.332], [-4.559, 17.605, 21.332], [-1.609, 11.879, 21.332], [-0.428, 18.423, 21.332], [-2.789, 20.059, 21.332], [0.162, 14.333, 21.332], [-1.018, 22.513, 21.332], [1.932, 16.787, 21.332], [-1.609, 11.879, 23.445], [0.162, 14.333, 23.445], [-2.199, 15.969, 23.445], [-4.559, 17.605, 23.445], [1.932, 16.787, 23.445], [-0.428, 18.423, 23.445], [-2.789, 20.059, 23.445], [1.342, 20.877, 23.445], [-1.018, 22.513, 23.445], [-1.904, 13.924, 23.445], [-0.134, 16.378, 23.445], [-2.494, 18.014, 23.445], [-4.854, 19.65, 23.445], [1.637, 18.832, 23.445], [-0.724, 20.468, 23.445], [-3.084, 22.104, 23.445], [-4.264, 15.56, 23.445], [-1.314, 24.558, 23.445]]}, "structure_relaxed_by_DFT": {"cell_angstrom": [[5.31, 7.362, 0.0], [-5.31, 7.362, 0.0], [0.0, 0.0, 28.945]], "elements": ["O", "O", "O", "O", "O", "O", "Y", "Y", "Al", "Al", "Al", "Al", "Y", "Y", "O", "O", "O", "O", "O", "O", "O", "O", "O", "O", "O", "O", "Y", "Y", "Al", "Al", "Al", "Al", "Y", "Y", "O", "O", "O", "O", "O", "O", "O", "O", "O", "O", "O", "O", "Y", "Y", "Al", "Al", "Al", "Al", "Y", "Y", "O", "O", "O", "O", "O", "O", "O", "O", "O", "O", "O", "O", "Y", "Y", "Al", "Al", "Al", "Al", "Y", "Y", "O", "O", "O", "O", "O", "O", "Ti", "Ti", "Ti", "Ti", "Ti", "Ti", "Ti", "Ti", "Ti", "N", "N", "N", "N", "N", "N", "N", "N", "N", "Ti", "Ti", "Ti", "Ti", "Ti", "Ti", "Ti", "Ti", "Ti", "N", "N", "N", "N", "N", "N", "N", "N", "N", "Ti", "Ti", "Ti", "Ti", "Ti", "Ti", "Ti", "Ti", "Ti", "N", "N", "N", "N", "N", "N", "N", "N", "N", "Ti", "Ti", "Ti", "Ti", "Ti", "Ti", "Ti", "Ti", "Ti", "N", "N", "N", "N", "N", "N", "N", "N", "N"], "positions_angstrom": [[-0.938, 7.49, 5.5], [4.372, 7.49, 5.5], [-0.938, 10.914, 5.5], [-0.938, 3.552, 5.5], [2.663, 5.521, 6.019], [-2.647, 5.521, 6.019], [0.112, 1.84, 6.329], [0.112, 9.202, 6.329], [-2.489, 7.311, 6.464], [2.821, 7.311, 6.464], [-2.49, 11.093, 6.464], [-2.49, 3.731, 6.464], [-0.207, 12.883, 6.278], [-0.207, 5.521, 6.278], [-2.853, 9.202, 6.543], [2.458, 9.202, 6.543], [1.14, 3.955, 7.418], [1.14, 11.317, 7.418], [1.14, 7.088, 7.418], [-4.17, 7.088, 7.418], [3.743, 7.078, 8.01], [-1.567, 7.078, 8.01], [-1.567, 11.327, 8.01], [-1.567, 3.965, 8.01], [-0.134, 9.202, 8.546], [-0.134, 1.84, 8.546], [2.369, 5.521, 8.914], [-2.941, 5.521, 8.914], [-5.296, 7.361, 8.976], [0.015, 7.361, 8.976], [0.015, 3.682, 8.976], [0.015, 11.044, 8.976], [-2.412, 9.202, 9.026], [2.898, 9.202, 9.026], [0.138, 5.521, 9.398], [0.138, 12.884, 9.398], [1.557, 3.358, 10.051], [1.557, 10.72, 10.051], [-3.753, 7.685, 10.051], [1.557, 7.685, 10.051], [-1.097, 7.705, 10.514], [4.221, 7.707, 10.523], [-1.095, 10.712, 10.534], [-1.094, 3.334, 10.518], [2.809, 5.541, 11.127], [-2.53, 5.505, 11.131], [0.248, 1.838, 11.576], [0.263, 9.215, 11.524], [-2.661, 7.354, 11.602], [2.668, 7.36, 11.564], [-2.641, 11.082, 11.6], [-2.637, 3.658, 11.599], [-0.253, 12.883, 11.622], [-0.295, 5.525, 11.576], [-2.807, 9.231, 12.03], [2.547, 9.169, 12.056], [1.09, 4.043, 12.586], [1.077, 11.299, 12.522], [1.097, 7.008, 12.609], [-4.236, 7.056, 12.596], [3.859, 7.06, 13.159], [-1.528, 7.036, 13.054], [-1.526, 11.456, 13.183], [-1.457, 3.946, 13.102], [-0.352, 9.251, 13.868], [0.048, 1.885, 14.012], [2.452, 5.692, 14.286], [-2.667, 5.45, 14.389], [-5.102, 7.202, 14.218], [-0.024, 7.398, 14.033], [0.095, 3.821, 14.104], [0.226, 11.014, 14.076], [-2.655, 9.372, 14.252], [3.044, 9.026, 14.318], [-0.269, 5.611, 14.76], [0.287, 12.736, 14.735], [1.636, 3.81, 15.05], [1.917, 10.744, 14.94], [-3.452, 7.479, 15.028], [1.425, 7.72, 15.015], [-1.81, 13.946, 17.128], [-0.1, 16.381, 17.132], [-2.583, 18.012, 17.012], [-4.872, 19.685, 17.009], [1.718, 18.77, 17.055], [-0.596, 20.449, 16.993], [-3.062, 22.104, 17.026], [-4.199, 15.509, 16.989], [-1.222, 24.544, 17.192], [1.426, 20.821, 17.075], [-2.151, 16.002, 16.94], [-4.569, 17.568, 17.124], [-1.565, 11.868, 16.95], [-0.396, 18.395, 16.963], [-2.732, 20.072, 16.882], [0.204, 14.345, 17.101], [-0.958, 22.509, 16.894], [1.988, 16.762, 17.053], [-1.564, 11.883, 19.145], [0.219, 14.315, 19.186], [-2.18, 15.979, 19.119], [-4.507, 17.602, 19.185], [1.976, 16.765, 19.171], [-0.41, 18.438, 19.111], [-2.742, 20.049, 19.076], [1.386, 20.849, 19.157], [-0.959, 22.463, 19.117], [-1.856, 13.928, 19.15], [-0.102, 16.375, 19.133], [-2.461, 18.012, 19.125], [-4.809, 19.643, 19.126], [1.677, 18.809, 19.153], [-0.679, 20.452, 19.114], [-3.032, 22.089, 19.138], [-4.221, 15.539, 19.13], [-1.267, 24.538, 19.159], [-1.862, 13.912, 21.28], [-0.092, 16.366, 21.28], [-2.452, 18.002, 21.28], [-4.813, 19.638, 21.28], [1.678, 18.82, 21.28], [-0.682, 20.456, 21.28], [-3.042, 22.092, 21.28], [-4.222, 15.548, 21.28], [-1.272, 24.546, 21.28], [1.383, 20.865, 21.28], [-2.157, 15.957, 21.28], [-4.518, 17.593, 21.28], [-1.567, 11.866, 21.28], [-0.387, 18.411, 21.28], [-2.747, 20.047, 21.28], [0.203, 14.32, 21.28], [-0.977, 22.501, 21.28], [1.973, 16.775, 21.28], [-1.567, 11.866, 23.393], [0.203, 14.321, 23.393], [-2.157, 15.957, 23.393], [-4.518, 17.593, 23.393], [1.973, 16.775, 23.393], [-0.387, 18.411, 23.393], [-2.747, 20.047, 23.393], [1.383, 20.865, 23.393], [-0.977, 22.501, 23.393], [-1.862, 13.912, 23.393], [-0.092, 16.366, 23.393], [-2.452, 18.002, 23.393], [-4.813, 19.638, 23.393], [1.678, 18.82, 23.393], [-0.682, 20.456, 23.393], [-3.042, 22.092, 23.393], [-4.222, 15.548, 23.393], [-1.272, 24.546, 23.393]]}, "run_times": ["search of a film's placings with PET-MAD (152 atoms): 107 s on 16 vCPUs (Intel Xeon).", "r²SCAN+rVV10 relaxation of a slab, 5 runs (72 to 152 atoms): 73 to 670 s each on 16 vCPUs (AMD EPYC, Intel Xeon).", "r²SCAN+rVV10 levels of a slab (152 atoms): 64 s on 16 vCPUs (AMD EPYC)."]}